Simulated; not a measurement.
{"formula": "KI", "space_group": "Fm-3m", "property": "the electronic and static permittivities, Born charges and optical vibrations at Γ", "method": {"name": "the dielectric response, starting from the crystal as relaxed in r²SCAN+D3", "program": "our DFT code", "run_in": "r²SCAN+D3", "as_run": ["Our DFT code calculated the response to a field and the vibrations at Γ by perturbation theory in r²SCAN+D3, for the relaxed crystal."], "by_quantity": ["birefringence: r²SCAN+D3, of the electrons alone, at long wavelengths; in size", "refractive index: r²SCAN+D3, of the electrons alone, at long wavelengths"], "in_general": "Perturbation theory gives the electronic permittivity and, except in most magnets, the Born charges. Where it can't take the ground state's functional, another stands in. Harmonic vibrations give the ions' part. Against measurements, r²SCAN's electronic permittivity was typically 5% off (HSE06's 2%), at worst 31% high or 66% low, and the top frequency 3%. Across 120 crystals, r²SCAN's static permittivity was typically 4% off below 20, and 21% above. Our DFT code gives the electrons' response and force constants. A repeat uses VASP. Our own scripts take slopes where runs give only forces or Berry phases, impose symmetry and sum rules, find the modes, and apply Gonze and Lee's formulas."}, "notes": ["Our DFT code calculated the response to a field and the vibrations at Γ by perturbation theory in r²SCAN+D3, for the relaxed crystal."], "values": {"electronic_permittivity": 2.77, "static_permittivity": 4.8, "refractive_index": 1.665, "birefringence": 0, "lowest_optical_vibration_at_Γ_in_cm⁻¹": 108, "highest_vibration_at_Γ_without_the_longitudinal_shift_in_cm⁻¹": 108, "highest_vibration_at_Γ_with_the_longitudinal_shift_in_cm⁻¹": 142}, "structure": {"cell": {"a": 7.018}, "sites": [["K", "4a", 0, 0, 0], ["I", "4b", 0.5, 0.5, 0.5]], "relaxed_in": "r²SCAN+D3", "starting_structure": "a measured one from the Crystallography Open Database"}, "notes_on_the_results": {"notes": ["Electronic permittivity ε∞, with the ions held: 2.77. Well below the gap and above the vibrations, the mean gives a refractive index of 1.665.", "Born charges in e, as means over directions: K +1.11, I −1.11.", "Static permittivity, with the ions free and the cell held: 4.77. The ions' part comes from the vibration at 108 cm⁻¹, whose kinetic energy is 76% K and 24% I.", "Optical vibrations at Γ, without the longitudinal shift, in cm⁻¹: 108* (×3). Those marked * are infrared-active. With the field that a long polar wave brings, the highest frequency in any direction is 142 cm⁻¹."]}, "run_times": {"this_calculation": ["Our DFT code, r²SCAN+D3 DFPT Γ-point phonons, permittivity and Born charges with their ground state (2 atoms, 5×5×5 k-mesh, 6×6×6 k-mesh for the field's response in a reduced basis): 32 s on 4 vCPUs (Intel Xeon)."]}}